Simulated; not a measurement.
{"formula": "Ti12Sn3Sb", "space_group": "Pmmm", "property": "electric field gradients and quadrupole couplings", "method": {"name": "r²SCAN", "program": "dft", "known_error": "In our tests on 74 crystals, none a known magnet or with a U, 83 quadrupole couplings lay typically 10% from the measured ones, but small ones can be far off, and in four salts with nearly degenerate d orbitals Fe's Mössbauer splittings were mostly 1.6 to 3 times too large."}, "notes": ["The gradients are for atoms at rest. Vzz is the tensor's principal value of largest size. A coupling is the size of eQVzz/h, for the isotope's tabulated quadrupole moment Q (Stone, IAEA, INDC(NDS)-0833, 2021). A site's number counts its element's sites in the structure's order.", "Spin–orbit coupling is left out, which can move the gradients at and beside Sn and Sb. In our tests it moved some heavy elements' by next to nothing, and Bi's in Bi₂Se₃ by over half.", "The gradients are those of the magnetic state, whose order, uneven filling of the orbitals or slight distortion can give a site a gradient or an asymmetry that the structure's symmetry forbids. Where it makes a site's atoms differ, the largest is given. An NQR line leaves out the hyperfine field of that order, which would split it.", "The remaining notes are on the crystal's structure and ground state.", "r²SCAN can give a metal moments that are too large, or that the real one lacks, and can choose the wrong order."], "caution": "Some of these results are doubtful; see the notes after them.", "structure": {"cell": {"a": 5.261, "b": 5.26, "c": 10.522}, "sites": [["Ti", "2i", 0.2502, 0, 0], ["Ti", "2j", 0.2481, 0, 0.5], ["Ti", "2r", 0, 0.5, 0.1253], ["Ti", "2r", 0, 0.5, 0.3751], ["Ti", "4v", 0.5, 0.2494, 0.2502], ["Sn", "1f", 0.5, 0.5, 0], ["Sn", "2q", 0, 0, 0.2501], ["Sb", "1h", 0.5, 0.5, 0.5]], "relaxed_in": "r²SCAN", "starting_structure": "a calculated one from the Alexandria database"}, "values": {"sites": {"Ti1": {"Vzz_1e21_V_per_m2": -0.54, "asymmetry": 0.14, "isotope": "49Ti", "quadrupole_coupling_size_MHz": 3.24, "highest_NQR_line_MHz": 0.693}, "Ti2": {"Vzz_1e21_V_per_m2": 1.33, "asymmetry": 0.7, "isotope": "49Ti", "quadrupole_coupling_size_MHz": 7.93, "highest_NQR_line_MHz": 1.61}, "Ti3": {"Vzz_1e21_V_per_m2": -0.61, "asymmetry": 0.38, "isotope": "49Ti", "quadrupole_coupling_size_MHz": 3.65, "highest_NQR_line_MHz": 0.771}, "Ti4": {"Vzz_1e21_V_per_m2": 1.17, "asymmetry": 0.87, "isotope": "49Ti", "quadrupole_coupling_size_MHz": 7.01, "highest_NQR_line_MHz": 1.38}, "Ti5": {"Vzz_1e21_V_per_m2": -0.88, "asymmetry": 0.97, "isotope": "49Ti", "quadrupole_coupling_size_MHz": 5.27, "highest_NQR_line_MHz": 1.01}, "Sn1": {"Vzz_1e21_V_per_m2": 0.2, "asymmetry": 0.44}, "Sn2": {"Vzz_1e21_V_per_m2": -0.13, "asymmetry": 0.04}, "Sb": {"Vzz_1e21_V_per_m2": 0.02}}}, "ground_state": {"method": "r²SCAN", "program": "dft", "energy_above_hull_meV_per_atom": 2, "magnetic_order": "ferromagnetic"}, "notes_on_the_results": {"notes": ["At Sb, a coarser mesh of k-points changes the gradient by 44%.", "By Löwdin's projections, Sb's p orbital along the axis of Vzz holds 1.31 electrons, and the two across it 1.31 each on average. These counts move charge from anions to cations, so they compare only between sites with like neighbours, and to about 0.03 electron. In our tests an imbalance of under 0.2 electron followed the gradient poorly.", "At Ti1, Ti2, Ti3, Ti4, Ti5, Sn1 and Sn2, a coarser mesh of k-points may change the gradient by up to a quarter, or by 0.04 × 10²¹ V/m² where it is small.", "At Sb the asymmetry comes out as 0.57, with Vzz along c, and 121Sb's coupling and highest NQR line as 0.318 and 0.09 MHz. Only Vzz is given as a value, and it shows only that the gradient is near zero, since in a metal so small a one may be mostly the k-mesh's noise.", "Where the asymmetry is near 1, Vzz's sign and axis say little."]}, "run_times": {"this_property": ["r²SCAN single point with electric field gradients, with its SCF unconverged, 2 runs (16 atoms, 648 k-points, spin-polarised): 5.3 to 12 min each on 16 vCPUs (AMD EPYC).", "r²SCAN single point with electric field gradients (16 atoms, 648 k-points, spin-polarised): 7.2 min on 32 vCPUs (AMD EPYC).", "r²SCAN single point with electric field gradients (16 atoms, 294 k-points, spin-polarised): 8.2 min on 16 vCPUs (AMD EPYC).", "r²SCAN single point (16 atoms, 320 k-points, spin-polarised): 6.4 min on 16 vCPUs (AMD EPYC).", "Together these used 12 vCPU-hours."]}}